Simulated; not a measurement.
{"formula": "Ba6P2I3Cl", "space_group": "C2/m", "property": "relaxed structure and formation energy", "method": {"name": "r²SCAN+rVV10", "program": "dft"}, "notes": ["A learned potential took the relaxation's first steps, and DFT finished it. No distortion of lower symmetry was looked for, except any that an order of spins or orbitals brings, so the crystal may be unstable against one.", "The values with spin–orbit coupling rest on a further run, with no atom moved. All the others leave it out.", "The hull is built from a list of measured and predicted phases of these elements, in the same method. Most of those were relaxed by a learned potential and then loosely by DFT, which in a few left the potential's cell as it was.", "The states at the Fermi level are averaged over about 0.1 eV.", "A label such as Ba1 counts that element's sites, in the structure's order.", "Our list of phases has no other structure of this formula, so none was compared."], "structure": {"cell": {"a": 8.089, "b": 13.985, "c": 8.533, "beta": 108.27}, "sites": [["Ba", "4i", 0.2249, 0, 0.2091], ["Ba", "8j", 0.2431, 0.3275, 0.2117], ["P", "4g", 0, 0.1671, 0], ["I", "2c", 0, 0, 0.5], ["I", "4h", 0, 0.3366, 0.5], ["Cl", "2b", 0, 0.5, 0]], "relaxed_in": "r²SCAN+rVV10", "before_relaxation": {"source": "a calculated one from the Alexandria database", "space_group": "C2/m", "cell": {"a": 8.187, "b": 14.163, "c": 8.687, "beta": 108.22}, "sites": [["Ba", "4i", 0.2213, 0, 0.2067], ["Ba", "8j", 0.2438, 0.3261, 0.2092], ["P", "4g", 0, 0.1672, 0], ["I", "2c", 0, 0, 0.5], ["I", "4h", 0, 0.3367, 0.5], ["Cl", "2b", 0, 0.5, 0]]}}, "values": {"formation_energy_eV_per_atom": -1.795, "energy_above_hull_meV_per_atom": 0, "cohesive_energy_eV_per_atom": 3.97, "band_gap_eV": 0.0, "states_at_fermi_level_per_eV_per_atom": 0.41, "unenhanced_sommerfeld_coefficient_mJ_per_K2_per_mol_of_atoms": 0.97, "density_g_per_cm3": 4.72, "volume_Å3_per_atom": 38.19, "magnetic_order": "none", "formation_energy_with_spin_orbit_eV_per_atom": -1.788, "band_gap_with_spin_orbit_eV": 0.0, "states_at_fermi_level_with_spin_orbit_per_eV_per_atom": 0.41, "dimensions_of_bonding": 3, "is_polar": false, "nearest_neighbours_Å": {"Ba–P": 3.15, "Ba–Cl": 3.26, "Ba–I": 3.51}, "neighbours": {"Ba1": "2 P at 3.15 Å, 1 Cl at 3.26 Å and 3 I (1 at 3.51 and 2 at 3.59 Å) [BaP₂ClI₃ octahedron, angles 79 to 96°]", "Ba2": "2 P at 3.15 Å, 1 Cl at 3.28 Å and 3 I (1 at 3.53 and 2 at 3.60 Å) [BaP₂ClI₃ octahedron, angles 80 to 95°]", "P": "6 Ba at 3.15 Å", "I1": "6 Ba (2 at 3.51 and 4 at 3.60 Å)", "I2": "6 Ba (2 at 3.53, 2 at 3.59 and 2 at 3.60 Å)", "Cl": "6 Ba (2 at 3.26 and 4 at 3.28 Å)"}, "lowest_mixture_of_other_formulas": [{"formula": "Ba2PI", "space_group": "R-3m", "share_of_atoms": 0.667, "formation_energy_eV_per_atom": -1.711, "structure_is_by_analogy": true}, {"formula": "BaICl", "space_group": "Pnma", "share_of_atoms": 0.25, "formation_energy_eV_per_atom": -2.617, "structure_is_by_analogy": true}, {"formula": "Ba", "share_of_atoms": 0.083}], "energy_above_that_mixture_meV_per_atom": 0}, "notes_on_the_results": {"notes": ["Through its 2 P, 3 I and 1 Cl, each Ba shares edges with 12 Ba, and corners with 6 Ba (Ba–P/Cl/I–Ba 176 to 180°).", "The formation energy is relative to bcc Ba, black P (measured enthalpies usually start from red P or else from white P, which lies higher), solid I₂ and Cl₂ molecules.", "No moments survive from a start with parallel spins."], "on_the_method": {"known_error": "On compounds with a large volume per atom in our tests, it missed measured formation enthalpies by 0.06 eV per atom and volumes by 1.7% on average. Its competing phases and elements may have used any of our builds. Put on one zero, their energies agreed within 0.13 meV per atom in nine of ten, but about one magnetic run in fifty ended in another state."}}, "run_times": {"relaxation_and_ground_state": ["The learned potential PET-MAD, first guess at the structure, which DFT may not use (12 atoms): 11 s on 4 vCPUs (AMD EPYC).", "r²SCAN+rVV10 single point (12 atoms, 3×3×3 k-mesh, spin-polarised): 42 s on 4 vCPUs (Intel Xeon).", "r²SCAN+rVV10 single point, 2 runs (12 atoms, 80 k-points, light settings): 8 s and 17 s (spin-polarised) on 16 vCPUs (Intel Xeon).", "r²SCAN+rVV10 relaxation, 2 runs (12 atoms): 39 s (100 k-points, 6 steps) and 41 s (200 k-points, 4 steps) on 16 vCPUs (Intel Xeon).", "r²SCAN+rVV10 single point with band energies (12 atoms, 96 k-points, bands at 150 k-points): 48 s on 16 vCPUs (Intel Xeon).", "r²SCAN+rVV10 single point with density of states (12 atoms, 45 k-points, 360-point k-mesh for the density of states): 22 s on 16 vCPUs (Intel Xeon).", "r²SCAN+rVV10+SOC single point with density of states (12 atoms, 45 k-points, 360-point k-mesh for the density of states): 2.0 min on 16 vCPUs (Intel Xeon).", "Together these used 82 vCPU-minutes."]}}